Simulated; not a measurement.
{"formula": "Fr3LuF6", "space_group": "I4/m", "property": "band gap", "method": {"name": "HSE06, without phonons or spin–orbit coupling, but for the values that name the coupling", "program": "dft"}, "notes": ["The change that spin–orbit coupling makes to the gap is from HSE06 made self-consistent with it.", "Coordinates of k are in the reciprocal axes of the conventional cell.", "The remaining notes are on the crystal's structure and ground state.", "Rough estimates, from structures that learned potentials relaxed, put some other structures of this formula higher, and DFT didn't calculate them.", "Nearly all the compounds of Fr from which the hull is built are copies of like elements' compounds, so a missing competing phase is likelier than usual.", "r²SCAN puts Lu's filled 4f levels above fluorine's 2p band, so a fluoride's gap can be too narrow in r²SCAN. In our tests two Lu fluorides' gaps lay 1.2 to 1.3 eV under those with Y in place of Lu, against 0.2 to 0.3 in HSE06."], "values": {"band_gap_eV": 7.24, "gap_type": "indirect", "valence_top_at": "zone-boundary point k = (0.5, 0.5, 0)", "conduction_bottom_at": "Γ", "least_direct_gap_eV": 7.32, "least_direct_gap_at": "Γ", "band_gap_with_spin_orbit_eV": 6.93, "least_direct_gap_with_spin_orbit_eV": 7.0}, "structure": {"cell": {"a": 6.91, "c": 10.197}, "sites": [["Fr", "2a", 0, 0, 0], ["Fr", "4d", 0, 0.5, 0.25], ["Lu", "2b", 0, 0, 0.5], ["F", "4e", 0, 0, 0.2899], ["F", "8h", 0.2208, 0.3679, 0]], "relaxed_in": "r²SCAN", "starting_structure": "a guess, made by putting other elements into another crystal's structure, with its cell estimated from like compounds, by learned potentials and a fit to DFT's volumes"}, "ground_state": {"method": "r²SCAN", "program": "dft", "energy_above_hull_meV_per_atom": 0, "band_gap_eV": 5.3, "band_gap_with_spin_orbit_eV": 4.67, "magnetic_order": "none"}, "notes_on_the_results": {"on_the_method": {"known_error": "In our tests on 19 halides to which it gave over 6 eV, HSE06 was 2 eV narrower than the measured gap on average."}}, "run_times": {"this_property": ["HSE06 single point with band energies (10 atoms, 3×3×3 k-mesh, bands at 4 k-points): 15 s on 16 vCPUs (AMD EPYC).", "HSE06 single point (10 atoms, 16 k-points): 7 s on 16 vCPUs (AMD EPYC).", "HSE06+SOC single point (10 atoms, 16 k-points): 90 s on 32 vCPUs (AMD EPYC).", "Together these used 54 vCPU-minutes."]}}